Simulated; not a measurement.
{"formula": "Y2MnPdO6", "space_group": "P2_1/c", "property": "magnetic ground state among collinear orders", "method": {"name": "r²SCAN+U (U = 1.7 eV on Mn)", "program": "dft", "known_error": "On oxides and halides with a U in our tests, it told rightly whether a magnet has a net moment or is an antiferromagnet in 158 of 184, missed measured ordered moments by 0.3 μB on average, and gave an order to 10 of 11 that really have none. Its competing phases and elements may have used any of our builds. Put on one zero, their energies agreed within 0.13 meV per atom in nine of ten, but about one magnetic run in fifty ended in another state."}, "notes": ["The moments are spins alone, and a site's is that within a sphere whose radius is about 0.4 of its atom's shortest bond.", "A label such as O1 counts that element's sites, in the structure's order."], "caution": "Some of these results are doubtful; see the notes after them.", "values": {"magnetic_order": "ferromagnetic", "kind_of_order_is_decided_in_this_method": false, "net_moment_μB_per_formula_unit": 5.0, "magnetisation_T": 0.51, "site_moments_μB": {"Mn": 2.91, "Pd": 1.09, "O1": 0.07, "O2": 0.08, "O3": 0.07}, "list_of_orders": [{"order": "parallel spins", "energy_meV_per_magnetic_atom": 0}, {"order": "spins opposed in half of the Mn–Pd pairs at 3.81 Å, none at 3.90 Å and none of the Mn–Mn pairs at 5.30 Å", "energy_meV_per_magnetic_atom": 2.9}, {"order": "spins opposed in none of the Mn–Pd pairs at 3.81 Å, 1/4 at 3.90 Å and half of the Mn–Mn pairs at 5.30 Å", "energy_meV_per_magnetic_atom": 5.1}, {"order": "spins opposed in none of the Mn–Pd pairs at 3.81 Å, all at 3.90 Å and none of the Mn–Mn pairs at 5.30 Å", "energy_meV_per_magnetic_atom": 57}, {"order": "Mn opposed to Pd (spins opposed in all of the Mn–Pd pairs at 3.81 Å, all at 3.90 Å and none of the Mn–Mn pairs at 5.30 Å)", "energy_meV_per_magnetic_atom": 78}]}, "structure": {"cell": {"a": 5.297, "b": 5.715, "c": 9.183, "beta": 123.89}, "sites": [["Y", "4e", 0.2756, 0.076, 0.7522], ["Mn", "2a", 0, 0, 0], ["Pd", "2d", 0.5, 0, 0.5], ["O", "4e", 0.1102, 0.0508, 0.2352], ["O", "4e", 0.2363, 0.7121, 0.0675], ["O", "4e", 0.3526, 0.1756, 0.0548]], "relaxed_in": "r²SCAN+U (U = 1.7 eV on Mn)", "starting_structure": "a calculated one from the Open Quantum Materials Database"}, "ground_state": {"method": "r²SCAN+U", "program": "dft", "energy_above_hull_meV_per_atom": 80}, "notes_on_the_results": {"notes": ["By their coarse meshes of k-points, the list's energies can be several meV off.", "The magnetic order is undecided, since the lowest states are too close to rank with confidence. One of them has opposed spins and no net moment, and the values are for another. The pairs that O bridges at over 140° are Mn–O–Pd at 3.90 Å (141 to 144°).", "This is the lowest state found from 20 collinear starts. The list's distances and energies, per Mn or Pd atom, are from rougher runs with fewer k-points, on the structure relaxed from parallel spins. With the two compared states relaxed and with the full k-points, the best other state (spins opposed in half of the Mn–Pd pairs at 3.81 Å, half at 3.90 Å and all of Mn–Mn at 5.30 Å) lies 0.1 meV per Mn or Pd atom higher. The list leaves out further states, from +10.0 up.", "The crystal has moments on Pd, which has no U, and in our tests on such compounds the gap in r²SCAN+U was typically a third of HSE06's."]}}